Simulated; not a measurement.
{"formula": "SiS2", "space_group": "P2_1/c", "property": "doping limits", "method": {"name": "r²SCAN supercells of the charged native defects, at one k-point, corrected for their size, and set against HSE06's band edges", "program": "VASP 6.6.1, with our DFT code for the band edges and the permittivity, and pydefect 0.10.1 for the correction", "known_error": "Where two crystals' limits differed by 0.75 eV or more, the one with the lower value had reached the higher measured carrier density in 26 of 26 p-type pairs, mostly against three oxides, and 36 of 47 n-type ones, and in wide gaps the limits can be too hopeful by 0.7 eV or more."}, "notes": ["A limit is the Fermi level at which the first of these native defects costs nothing, and says nothing of whether a dopant dissolves or is shallow.", "The remaining notes are on the crystal's structure and ground state.", "The gap in r²SCAN is typically 20 to 30% too narrow, by our tests."], "caution": "Some of these results are doubtful; see the notes after them.", "values": {"host_band_gap_eV": 3.86, "p_type_limit_above_valence_band_eV": -0.28, "n_type_limit_below_conduction_band_eV": -0.54, "growth_for_these_limits": "the best for each doping", "are_only_lower_bounds": true}, "structure": {"cell": {"a": 7.39, "b": 7.52, "c": 15.081, "beta": 101.89}, "sites": [["Si", "4e", 0.0591, 0.1406, 0.3365], ["Si", "4e", 0.1966, 0.1294, 0.6645], ["Si", "4e", 0.3653, 0.1295, 0.0009], ["S", "4e", 0.0863, 0.611, 0.9036], ["S", "4e", 0.0894, 0.1276, 0.921], ["S", "4e", 0.2242, 0.6228, 0.2308], ["S", "4e", 0.2554, 0.1409, 0.2495], ["S", "4e", 0.4054, 0.1372, 0.5843], ["S", "4e", 0.4143, 0.6184, 0.5713]], "relaxed_in": "r²SCAN", "starting_structure": "a calculated one from the Materials Project"}, "ground_state": {"method": "r²SCAN", "program": "our DFT code", "energy_above_hull_meV_per_atom": 18, "magnetic_order": "none"}, "notes_on_the_results": {"notes": ["The limits are from vacancies of Si and S; interstitial Si and S; the antisites S on Si and Si on S. Of the sites of S, only three were calculated. Net charges are in brackets, with any spin. With its electrons paired, each is taken at its usual charges. Unpaired electrons are tried where one of those states has a level for them. A listed state needn't be the defect's stable one anywhere in the gap, and at a high charge may include carriers that the host traps beside it. The supercell has 72 atoms, and its images lie 10.5 Å apart. There, at one mean-value k-point, away from Γ, VASP relaxed 28 defect structures with PBEsol, and then, with r²SCAN, each defect's best at each charge that it held. A relaxation stops, often at its first step in the second functional, once it is predicted to gain under 4 meV more in the first or 8 meV in the second, and that gain is counted. One that runs out of steps may have up to 50 meV left. The size correction (after Kumagai and Oba) uses a static permittivity of 5.5 to 6.4 by axis.", "Aligned by the mean electrostatic potential, HSE06's valence-band top lies 0.46 eV below r²SCAN's, and its conduction-band bottom 0.20 eV above r²SCAN's, whose gap is 3.20 eV with the supercell's settings. The chemical potentials are bounded by the crystal's competing phases, calculated in our DFT code with r²SCAN at 0 K. Any lower form of its own formula is ignored.", "p-type limit: −0.28 eV, counted from the valence-band top into the gap, and so inside the band. Only with the Fermi level there would interstitial Si (4+) and S on Si (2+) cost nothing. In a gap this wide, the error in that edge leaves it open whether p-type doping is hindered. This is in the growth that favours p-type doping most, with chemical potentials, counted from the elements at 0 K, of −1.94 eV for Si and −0.14 eV for S.", "In that growth, with the Fermi level at the valence-band top, the formation energies, in the order in which the donors would pin it, are 1.13 eV for interstitial Si (4+), 0.56 eV for S on Si (2+), 0.66 eV for the S vacancy (2+), 1.70 eV for interstitial Si (3+, spin 1/2), 1.73 eV for S on Si (+, spin 1/2) and 2.35 eV for the S vacancy (+, spin 1/2). Interstitial Si (4+) has 4 S at 2.10 to 2.20 Å, and one Si atom has moved 1.0 Å away from it.", "n-type limit: −0.54 eV, counted from the conduction-band bottom into the gap, and so inside the band. Only with the Fermi level there would the S vacancy (2−) and the Si vacancy (4−) cost nothing. In a gap this wide, the error in that edge leaves it open whether n-type doping is hindered. This is in the growth that favours n-type doping most, with chemical potentials, counted from the elements at 0 K, of −0.26 eV for Si and −0.99 eV for S.", "In that growth, with the Fermi level at the conduction-band bottom, the formation energies, in the order in which the acceptors would pin it, are 1.08 eV for the S vacancy (2−), 2.16 eV for the Si vacancy (4−), 1.81 eV for the Si vacancy (3−, spin 1/2), 1.30 eV for interstitial S (2−), 1.74 eV for Si on S (2−), 1.09 eV for the S vacancy (−, spin 1/2), 1.58 eV for Si on S (−, spin 1/2) and 2.27 eV for interstitial S (−, spin 1/2). Where a defect costs more at a greater charge, by these energies it never takes that charge with the Fermi level in the gap. Around the S vacancy (2−), its 2 nearest Si (at first 2.15 Å away) move by 0.2 to 0.6 Å inwards.", "HSE06 often falls short in a gap this wide. DD-RSH-CAM, a hybrid whose exact exchange follows the crystal's screening in r²SCAN, puts the band edges 4.7 eV apart, by our DFT code and without spin–orbit coupling. With its edges in place of HSE06's, the same defects would give a p-type limit of 0.18 eV and an n-type limit of −0.17 eV. In our tests on four oxides and nitrides, published n-type limits lay within about 0.2 eV of DD-RSH-CAM's, and three p-type ones between the two hybrids'.", "A self-trapped hole in the perfect crystal, which isn't counted here, costs nothing with the Fermi level 0.19 eV above the valence-band top, so by this method it pins the Fermi level there first.", "The remaining notes are on the crystal's structure and ground state.", "The crystal lies 18 meV per atom above another structure of this formula, one built by analogy with a form of GeS₂, in space group P2_1/c too, whose strongest bonds, judged by their lengths, form layers.", "Another structure of this formula, a measured one (COD 1010272) in space group Ibam, whose strongest bonds, judged by their lengths, form chains, lies 16 meV per atom below the crystal."]}, "run_times": {"this_property": ["Our DFT code, r²SCAN single point (36 atoms, 12 k-points): 10 s on 4 vCPUs (AMD EPYC).", "Our DFT code, HSE06 single point with band energies (36 atoms, 9 k-points, bands at 1 k-point): 1.7 min on 32 vCPUs (AMD EPYC).", "Our DFT code, r²SCAN single point with band energies (36 atoms, 24 k-points, bands at 4 k-points): 14 s on 16 vCPUs (AMD EPYC).", "Our DFT code, r²SCAN DFPT Γ-point phonons, permittivity and Born charges with their ground state (36 atoms, 12 k-points, further k-points of its own for the field's response): 2.0 min on 16 vCPUs (AMD EPYC).", "pydefect, finite-size charge corrections, 42 runs: 2 to 4 s each on 4 vCPUs (AMD EPYC), summing to 1.7 min.", "Our DFT code, r²SCAN DFPT permittivity and Born charges with their ground state (36 atoms, 12 k-points, further k-points of its own for the field's response): 52 s on 16 vCPUs (AMD EPYC).", "Our DFT code, RPA@r²SCAN dielectric matrix at one q-point with its ground state (36 atoms, 2 k-points, 3,421 empty bands, 100 eV screening cutoff): 7.5 min on 16 vCPUs (Intel Xeon).", "Our DFT code, DD-RSH-CAM single point (36 atoms, 9 k-points): 88 s on 32 vCPUs (AMD EPYC).", "Our DFT code, DD-RSH-CAM's screened stand-in single point with band energies (36 atoms, 9 k-points, bands at 1 k-point): 2.0 min on 32 vCPUs (AMD EPYC).", "Its runs, timed or not, include those on the perfect crystal, and any on an element, but not those behind its hull of competing phases."]}}